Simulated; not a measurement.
{"formula": "C15H16N4O2", "space_group": "Cc", "property": "effective masses", "method": {"name": "r²SCAN+rVV10 without spin–orbit coupling or phonons, as the bare bands' conductivity masses, averaged over each edge's carriers at 300 K", "program": "The DFT code and BoltzTraP2 26.3.1"}, "notes": ["A carrier's mass is the harmonic mean over directions.", "The distance to the next band is the least at one k-point, among the states within 0.1 eV of the edge.", "A density-of-states mass gives the effective density of states at 300 K, and can lie under the conductivity mass where a band isn't parabolic.", "Values are capped at 50 mₑ. A heavier mass is only rough, and the interpolation's noise can make it far too light.", "Coordinates of k are in the reciprocal axes of the conventional cell.", "The remaining notes are on the crystal's structure and ground state.", "In a crystal of molecules, the gap in r²SCAN+rVV10 was typically 35 to 45% narrower than by G₀W₀ in our tests."], "caution": "Some of these results are doubtful; see the notes after them.", "values": {"electron_mass_mₑ": 9.8, "electron_masses_by_direction_mₑ": {"at 3° from c": 3.6, "at 3° from the normal to the bc plane": "over 50", "along b": "over 50"}, "electron_density_of_states_mass_mₑ": 8.7, "effective_density_of_conduction_states_at_300_K_per_cm3": 6.4e+20, "conduction_bottom_at": "zone-boundary point k = (1, 0, 0)", "distance_to_the_next_conduction_band_eV": 0.0, "hole_mass_mₑ": 25, "hole_masses_by_direction_mₑ": {"at 17° from [10−1]": 16, "at 13° from [101]": 26, "along b": 43}, "hole_density_of_states_mass_mₑ": 16, "effective_density_of_valence_states_at_300_K_per_cm3": 1.7e+21, "valence_top_at": "near k = (0.66, 0.33, 0.3)", "distance_to_the_next_valence_band_eV": 0.0}, "structure": {"cell": {"a": 16.092, "b": 9.723, "c": 9.62, "beta": 110.99}, "sites": [["C", "4a", 0, 0.0317, 0], ["C", "4a", 0.0183, 0.0978, 0.8863], ["C", "4a", 0.1087, 0.4284, 0.307], ["C", "4a", 0.1109, 0.3008, 0.3737], ["C", "4a", 0.1418, 0.4397, 0.1924], ["C", "4a", 0.1752, 0.323, 0.1479], ["C", "4a", 0.1762, 0.2006, 0.2233], ["C", "4a", 0.2174, 0.0747, 0.1851], ["C", "4a", 0.2731, 0.1568, 0.7675], ["C", "4a", 0.3742, 0.1409, 0.8157], ["C", "4a", 0.3729, 0.3219, 0.447], ["C", "4a", 0.4174, 0.0742, 0.9684], ["C", "4a", 0.4261, 0.4266, 0.5316], ["C", "4a", 0.4609, 0.299, 0.3075], ["C", "4a", 0.4793, 0.2282, 0.1827], ["H", "4a", 0.0425, 0.0505, 0.5629], ["H", "4a", 0.0753, 0.0701, 0.8578], ["H", "4a", 0.0818, 0.5176, 0.3438], ["H", "4a", 0.0855, 0.7128, 0.9635], ["H", "4a", 0.1414, 0.4612, 0.6406], ["H", "4a", 0.2018, 0.6752, 0.5592], ["H", "4a", 0.2137, 0.0144, 0.8721], ["H", "4a", 0.2456, 0.8078, 0.1521], ["H", "4a", 0.2558, 0.7679, 0.3368], ["H", "4a", 0.3147, 0.7134, 0.969], ["H", "4a", 0.3541, 0.1486, 0.1133], ["H", "4a", 0.3895, 0.0771, 0.7344], ["H", "4a", 0.386, 0.0253, 0.4691], ["H", "4a", 0.4037, 0.2424, 0.8151], ["H", "4a", 0.4096, 0.4738, 0.6205], ["H", "4a", 0.4877, 0.0554, 0.9902], ["O", "4a", 0.0528, 0.2607, 0.6697], ["O", "4a", 0.2392, 0.072, 0.0736], ["N", "4a", 0.145, 0.1889, 0.3341], ["N", "4a", 0.229, 0.0297, 0.7794], ["N", "4a", 0.3889, 0.2594, 0.3359], ["N", "4a", 0.4111, 0.1555, 0.0904]], "relaxed_in": "r²SCAN+rVV10", "starting_structure": "a measured one from the Crystallography Open Database"}, "ground_state": {"method": "r²SCAN+rVV10", "program": "dft", "energy_above_hull_meV_per_atom": 177, "magnetic_order": "none"}, "notes_on_the_results": {"notes": ["Electrons, whose edge lies at the zone-boundary point k = (1, 0, 0): 3.62 mₑ at 3° from c, 50 at 3° from the normal to the bc plane and 95 along b, with a harmonic mean of 9.78. Their density-of-states mass, with all bands and valleys, is 8.66 mₑ. At the edge's own wavevector, the next band lies 0.19 eV higher. Among the states within 0.1 eV of the edge, that vertical distance falls to zero.", "HSE06 puts the valence top at zone-boundary point k = (0.5, 0.5, 0), so the holes' masses may differ from these.", "The remaining notes are on the crystal's structure and ground state.", "Its volume ends 8% smaller than in the measured structure from which it began. The calculation leaves out thermal and zero-point expansion."], "on_the_method": {"known_error": "We have no test on crystals of molecules or on bands as narrow as its electrons' and holes', whose masses depend strongly on the functional, and whose real carriers often hop as small polarons."}}, "run_times": {"this_property": ["r²SCAN+rVV10 single point with band energies, 6 runs (74 atoms, 18 k-points): from 12 s (bands at 1 k-point) to 4.7 min (bands at 320 k-points) on 16 vCPUs, summing to 12 min.", "BoltzTraP2, band interpolation and Boltzmann transport (74 atoms, 12 bands, 252 irreducible k-points): 4 s on 4 vCPUs (AMD EPYC).", "Together these used 3.3 vCPU-hours."]}}